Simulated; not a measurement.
{"material": "P6₃/mmc Ti₂GaN(0001) on P6/mmm SrAg₅(0001)", "family": "joints between two conductors", "design": {"substrate": "SrAg5", "film": "Ti2GaN", "fit": 1}, "method": "One abrupt interface between two stoichiometric slabs in vacuum, at 0 K, with the film strained to the substrate. Indices are on the axes of each space group's standard setting. Each crystal was relaxed beforehand in r²SCAN+rVV10 in VASP. The learned potential PET-MAD ranked its faces and endings, and with D3 chose the arrangement, and but for magnetic metals and some other magnets set the film's thinning and inner displacements and each slab's far face, which DFT holds as they are. r²SCAN+rVV10 in our DFT code (PAW, 480 eV, dipole correction) relaxed up to 6 Å on each side of the interface, and the same atoms of each slab alone, for up to three pairs of endings. The values are those of the pair with the highest work of separation less the cost of its two cuts, which is the potential's less what the bare slabs gain in DFT.", "check_against_measurements": {"summary": "The works were compared with published values for 30 pairs. The 6 pairs of solid elements, whose values rest on estimated surface energies, were 0.27 J/m² off (root mean square), but the 24 of a metal on a carbide, nitride or boride, mostly measured as liquid drops and then raised by 28% (the median by which the solid metals' calculated surface energies exceed their liquids' measured surface tensions), were 1.3 J/m² too high on average, and their differences hardly beat predicting none (1.15 against 1.26 J/m²). The work functions of 41 faces, nearly all of elements, were 0.31 eV off, and 0.11 eV too low on average. Works between other compounds, and the distance, are unchecked. About a fifth of the library was added after this comparison: most of its magnets, ordered alloys and semimetals, every crystal of over 24 atoms, and those with Pr, Nd or a noble gas.", "properties": {"work of separation": {"bar": "missed, with an error in a change of 1.18 J/m², against a bar of 0.45 and 1.44 for predicting no change", "least_change_taken_as_resolved": "1.45 J/m²"}, "contact potential": {"bar": "missed, with an error in a change of 0.41 eV, against a bar of 0.30 and 0.82 for predicting no change", "least_change_taken_as_resolved": "0.45 eV"}}}, "warnings": ["Nothing tests how far the two crystals would react in time, or whether this interface could be grown. Other faces, endings or oxygen contents can give very different values."], "substrate": {"formula": "SrAg5", "space_group": "P6/mmm", "lattice_lengths_A": [5.697, 5.697, 4.548], "face": "(0001)", "cells_in_the_ending": 1, "outer_planes_before_relaxing": "Ag₃, SrAg₂ at 2.3 Å", "on_the_relaxed_bare_face": "each element's outermost atom lies at a depth of 0.0 Å for Ag and 2.1 Å for Sr", "bare_work_function_eV": 4.18}, "film": {"formula": "Ti2GaN", "space_group": "P6_3/mmc", "lattice_lengths_A": [2.993, 2.993, 13.243], "face": "(0001)", "cells_in_the_ending": 1, "outer_planes_before_relaxing": "Ti, N at 1.2 Å, Ti at 2.3 Å", "on_the_relaxed_bare_face": "each element's outermost atom lies at a depth of 0.0 Å for Ti, 1.2 Å for N and 4.6 Å for Ga", "note": "The lattice lengths are the unstrained crystal's, and the bare levels the strained film's.", "bare_work_function_eV": 4.96}, "fit": "4 cells of Ti₂GaN(0001) on 1 of SrAg₅(0001), with [2-1-10] along [11-20], in 28.1 Å² and 50 atoms; the film is strained by −4.8% and −4.8% in the plane and +2.7% along its normal", "values": {"work_of_separation_J_per_m2": 3.22, "shortest_distance_across_A": 2.84, "contact_potential_eV": 0.78}, "standard_errors": {}, "definitions": {"work_of_separation_J_per_m2": "The energy to part the interface into two relaxed slabs, with the film still strained.", "shortest_distance_across_A": "The shortest distance between an atom of the substrate and one of the film.", "contact_potential_eV": "The film's work function less the substrate's, on the bare faces that join."}, "search": ["the learned potential PET-MAD, with D3's dispersion, relaxed 32 placings of 4 pairs of endings, and has a work of separation of 3.62 J/m² for this one", "SrAg₅ ends, before relaxing and in one cell of its face, in Ag₃, SrAg₂ at 2.3 Å", "Ti₂GaN ends, before relaxing and in one cell of its face, in Ti, N at 1.2 Å, Ti at 2.3 Å"], "other_endings": ["in the same DFT with SrAg₅ ending in SrAg₂, Ag₃ at 2.3 Å, which ranks 0.35 J/m² behind: contact potential +1.27 eV and work of separation 2.86 J/m², with a bare work function of 3.68 eV for SrAg₅ and Ti–Ag nearest across (its joined cell's furthest atom, of Sr, moved 0.50 Å)", "in the same DFT with Ti₂GaN ending in Ga, Ti at 2.2 Å, which ranks 1.00 J/m² behind: contact potential +0.03 eV and work of separation 2.27 J/m², with a bare work function of 4.21 eV for Ti₂GaN and Ga–Ag nearest across (its joined cell's furthest atom, of Sr, moved 0.27 Å)"], "bonding": "shortest distance across 2.84 Å (Ti–Ag, the film's atom first); contacts within 1.17 times their covalent radii and 0.7 Å of both atoms' shortest: Ti–Ag 32.0 per nm² at 2.84–2.85 Å", "structure": {"cell_A": [[5.697, 0.0, 0.0], [-2.848, 4.934, 0.0], [0.0, 0.0, 38.4]], "symbols": "Sr Ag Ag Ag Ag Ag Sr Ag Ag Ag Ag Ag Sr Ag Ag Ag Ag Ag Ga Ti N Ti Ga Ti N Ti Ga Ti N Ti Ga Ti N Ti Ga Ti N Ti Ga Ti N Ti Ga Ti N Ti Ga Ti N Ti", "substrate_atoms": 18, "positions_from_the_learned_potential_A": [[0.0, 0.0, 6.91], [-0.0, 3.29, 6.67], [2.85, 1.65, 6.68], [4.27, 2.47, 8.98], [-0.0, 4.93, 8.98], [1.42, 2.47, 8.98], [0.0, 0.0, 11.27], [-0.0, 3.29, 11.27], [2.85, 1.64, 11.27], [4.27, 2.47, 13.54], [-0.0, 4.93, 13.54], [1.42, 2.47, 13.54], [2.85, 4.93, 15.96], [-0.0, 3.29, 15.8], [2.85, 1.64, 15.79], [4.26, 2.46, 18.07], [2.85, 0.0, 18.07], [1.42, 2.46, 18.07], [4.27, 2.46, 31.73], [2.84, 1.64, 29.52], [2.84, 3.29, 28.33], [4.27, 2.47, 27.12], [2.84, 1.64, 24.95], [4.27, 2.47, 22.76], [2.84, 3.29, 21.59], [2.84, 1.64, 20.4], [1.42, 2.46, 31.73], [-0.0, 1.64, 29.52], [-0.01, 3.29, 28.33], [1.42, 2.47, 27.12], [-0.0, 1.64, 24.95], [1.41, 2.47, 22.76], [-0.01, 3.29, 21.56], [-0.01, 1.63, 20.39], [2.84, 4.93, 31.73], [1.42, 4.11, 29.52], [4.27, 0.82, 28.33], [2.84, 4.93, 27.12], [1.42, 4.11, 24.95], [2.84, 4.93, 22.77], [4.26, 0.82, 21.59], [1.43, 4.11, 20.39], [-0.01, 4.93, 31.73], [-1.43, 4.11, 29.52], [1.42, 0.82, 28.33], [-0.01, 4.93, 27.12], [-1.43, 4.11, 24.95], [-0.01, 4.93, 22.76], [1.42, 0.82, 21.59], [-1.44, 4.12, 20.39]], "relaxed_positions_A": [[0.0, 0.0, 6.91], [-0.0, 3.29, 6.67], [2.85, 1.65, 6.68], [4.27, 2.47, 8.98], [-0.0, 4.93, 8.98], [1.42, 2.47, 8.98], [0.0, 0.0, 11.27], [0.0, 3.29, 11.27], [2.85, 1.64, 11.27], [4.27, 2.47, 13.53], [-0.0, 4.93, 13.53], [1.42, 2.47, 13.53], [2.84, 4.94, 16.17], [-0.01, 3.29, 15.78], [2.84, 1.65, 15.77], [4.26, 2.46, 18.07], [2.84, 0.01, 18.07], [1.43, 2.46, 18.07], [4.26, 2.47, 31.77], [2.84, 1.65, 29.56], [2.84, 3.29, 28.36], [4.26, 2.47, 27.16], [2.84, 1.65, 24.98], [4.27, 2.47, 22.77], [2.84, 3.29, 21.58], [2.84, 1.65, 20.39], [1.41, 2.47, 31.77], [-0.01, 1.65, 29.56], [-0.01, 3.29, 28.36], [1.41, 2.47, 27.16], [-0.01, 1.65, 24.98], [1.41, 2.47, 22.77], [-0.01, 3.29, 21.56], [-0.01, 1.63, 20.38], [2.84, 4.93, 31.77], [1.41, 4.11, 29.56], [4.26, 0.83, 28.36], [2.84, 4.94, 27.16], [1.41, 4.11, 24.98], [2.84, 4.93, 22.78], [4.27, 0.82, 21.58], [1.43, 4.12, 20.38], [-0.01, 4.93, 31.77], [-1.43, 4.11, 29.56], [1.41, 0.83, 28.36], [-0.01, 4.94, 27.16], [-1.43, 4.11, 24.98], [-0.01, 4.93, 22.77], [1.41, 0.82, 21.58], [-1.44, 4.12, 20.38]], "largest_force_eV_per_A": 0.026}, "run_times": ["structure search with the learned potential PET-MAD and D3 (50 atoms): 109 s on 16 vCPUs (AMD EPYC).", "r²SCAN+rVV10 relaxation of a slab in our DFT code, 7 runs (18 to 50 atoms): 19 to 125 s each on 16 vCPUs (AMD EPYC, Intel Xeon).", "r²SCAN+rVV10 single point of a slab in our DFT code, 7 runs (18 to 50 atoms): 24 to 162 s each on 16 vCPUs (AMD EPYC, Intel Xeon)."]}